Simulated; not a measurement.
{"material": "Cu(001) on Ta₂C(0001) (anti-CdI₂ structure)", "family": "metal films on conducting carbides and nitrides", "design": {"metal": "Cu(001)", "substrate": "Ta2C(0001)"}, "interface": "Cu(001) on Ta₂C(0001) (anti-CdI₂ structure)", "metal_structure": "fcc", "model": "A clean film on a clean face, at 0 K. It is strained to a common cell with at least six of its atoms to a layer, and never to a smaller one or a multiple of that, even where the two lattices match, so it usually meets the face at many different sites. The work of adhesion is the work to part them, or twice the metal's surface energy if that is less. The contact angle follows from it by the Young–Dupré equation.", "method": "r²SCAN+rVV10 with PAW at 450 eV, in the DFT code. The learned potential PET-MAD searched for the face's reconstruction and the film's placing, and DFT relaxed the lowest that it found, with the ceramic's lower half held and the film's outer layers rigid. There is no dipole correction. Each material's crystal and surface energy, and an insulator's band edges, were calculated once beforehand, and aren't among this design's timed runs.", "check_against_measurements": {"summary": "The work of adhesion was compared with published wetting, mostly read at second hand (Samsonov 1980, Xiao 1996, Nicholas 1998, Frage 2002, and others). Nearly all is of liquid drops, whose works were divided by 0.78, the median ratio of the liquids' measured tensions to the calculated surface energies. Only six pairs on these crystals were scored, too few for a verdict. Changes between Ag, Cu, Co and Ni on TiN were 0.89 J/m² off, against 1.68 for predicting none. The one change of substrate was 2.7 J/m² off, against a single doubtful angle for Co on ZrN, so the least change is supported only for a change of metal. On TiN and TiC, Ag, Cu, Co and Sn came out 0.5 to 1.2 J/m² too high. Pairs that reacted in the laboratory or were disputed were left out, though some are allowed here, such as Co on TiC. The angle was not scored, and the height is unchecked. Those six are all on the rock salt structure. Two that were found later, Cu on Mo₂C and Ag on Ti₂SnC, were missed by 0.1 and 0.2 J/m². The second was calculated to wet fully, so its value is just twice silver's surface energy. The other structures are unchecked, as are films of Sb, Bi and compounds.", "properties": {"work of adhesion": {"bar": "missed, with an error in a change of 1.30 J/m² where at most 0.45 was allowed, on 4 independent changes where 8 were needed", "least_change_taken_as_resolved": "1.5 J/m²"}}}, "known_limit": "The work to part is the strained film's, while the metal's surface energy is the unstrained one. The contact angle, the cap on the work of adhesion and any interface energy therefore mix the two, and may be biased where the strain changes the film's area by over 5%, as it does in this cell. The size of that bias wasn't calculated.", "caution": "Some of these results are doubtful; see the notes after them.", "work_of_adhesion_J_per_m2": 4.04, "work_to_part_J_per_m2": 4.29, "work_to_part_before_sides_relax_J_per_m2": 4.79, "work_to_part_by_PET_MAD_J_per_m2": 3.81, "given_back_as_sides_relax_J_per_m2": {"film": 0.46, "ceramic": 0.05}, "contact_angle_degrees": 0, "metal_surface_energy_J_per_m2": 2.02, "ceramic_surface_energy_mean_of_both_faces_J_per_m2": 3.41, "first_layer_above_highest_ceramic_atom_angstrom": 2.09, "first_layer_to_nearest_ceramic_atom": {"Cu–Ta": {"least_angstrom": 2.51, "mean_angstrom": 2.62, "film_atoms": 15, "film_atoms_near_the_least": 15, "near_means_within_angstrom": 0.35}, "Cu–C": {"least_angstrom": 3.38, "mean_angstrom": 3.53, "film_atoms": 15, "film_atoms_near_the_least": 14, "near_means_within_angstrom": 0.35}}, "in_the_top_angstrom_of_a_cell_of_the_bare_face": "1 Ta", "area_angstrom2": 100.1, "film_principal_strains": [0.0456, 0.0062], "angle_as_laid_between_film_shortest_in_plane_bond_and_face_shortest_repeat_degrees": 16.1, "k_mesh": [3, 3, 1], "crystals": ["Ta₂C is indexed in P-3m1, with a = 3.103 Å, c = 4.933 Å, as DFT relaxed it. It started from the Crystallography Open Database's entry 8101059, which PET-MAD relaxed first."], "structure_relaxed_by_PET_MAD": {"cell_angstrom": [[0.0, -10.748, 0.0], [9.308, -5.374, 0.0], [0.0, 0.0, 25.949]], "elements": ["Ta", "Ta", "Ta", "Ta", "Ta", "Ta", "Ta", "Ta", "Ta", "Ta", "Ta", "Ta", "C", "C", "C", "C", "C", "C", "C", "C", "C", "C", "C", "C", "Ta", "Ta", "Ta", "Ta", "Ta", "Ta", "Ta", "Ta", "Ta", "Ta", "Ta", "Ta", "Ta", "Ta", "Ta", "Ta", "Ta", "Ta", "Ta", "Ta", "Ta", "Ta", "Ta", "Ta", "C", "C", "C", "C", "C", "C", "C", "C", "C", "C", "C", "C", "Ta", "Ta", "Ta", "Ta", "Ta", "Ta", "Ta", "Ta", "Ta", "Ta", "Ta", "Ta", "Cu", "Cu", "Cu", "Cu", "Cu", "Cu", "Cu", "Cu", "Cu", "Cu", "Cu", "Cu", "Cu", "Cu", "Cu", "Cu", "Cu", "Cu", "Cu", "Cu", "Cu", "Cu", "Cu", "Cu", "Cu", "Cu", "Cu", "Cu", "Cu", "Cu", "Cu", "Cu", "Cu", "Cu", "Cu", "Cu", "Cu", "Cu", "Cu", "Cu", "Cu", "Cu", "Cu", "Cu", "Cu", "Cu", "Cu", "Cu", "Cu", "Cu", "Cu", "Cu", "Cu", "Cu", "Cu", "Cu", "Cu", "Cu", "Cu", "Cu"], "positions_angstrom": [[6.207, -12.541, 5.5], [4.656, -9.854, 5.5], [1.553, -9.854, 5.5], [6.207, -7.166, 5.5], [3.104, -7.166, 5.5], [0.001, -7.166, 5.5], [4.656, -4.479, 5.5], [1.553, -4.479, 5.5], [7.758, -9.854, 5.5], [3.104, -1.792, 5.5], [0.001, -1.792, 5.5], [7.758, -4.479, 5.5], [7.758, -13.436, 6.71], [6.206, -10.749, 6.71], [3.104, -10.749, 6.71], [7.758, -8.062, 6.71], [4.655, -8.062, 6.71], [1.552, -8.062, 6.71], [6.206, -5.375, 6.71], [3.104, -5.375, 6.71], [0.001, -5.375, 6.71], [4.655, -2.688, 6.71], [1.552, -2.688, 6.71], [0.001, -0.0, 6.71], [4.654, -11.644, 7.956], [3.103, -8.957, 7.956], [0.0, -8.957, 7.956], [4.654, -6.27, 7.956], [1.551, -6.27, 7.956], [7.757, -11.644, 7.956], [3.103, -3.583, 7.956], [0.0, -3.583, 7.956], [6.206, -8.957, 7.956], [1.551, -0.896, 7.956], [7.757, -6.27, 7.956], [6.206, -3.583, 7.956], [6.214, -12.538, 10.402], [4.672, -9.845, 10.397], [1.556, -9.855, 10.402], [6.203, -7.156, 10.396], [3.096, -7.164, 10.402], [0.002, -7.174, 10.408], [4.637, -4.47, 10.396], [1.544, -4.478, 10.406], [7.771, -9.851, 10.406], [3.109, -1.78, 10.398], [0.002, -1.78, 10.397], [7.753, -4.48, 10.401], [7.762, -13.465, 11.658], [6.248, -10.737, 11.647], [3.132, -10.753, 11.644], [7.759, -8.038, 11.624], [4.659, -8.056, 11.65], [1.55, -8.094, 11.659], [6.181, -5.38, 11.642], [3.067, -5.36, 11.651], [9.315, -10.732, 11.668], [4.655, -2.676, 11.65], [1.558, -2.661, 11.625], [9.31, -5.385, 11.646], [4.734, -11.616, 12.887], [3.126, -8.989, 12.888], [9.304, -14.391, 12.937], [4.577, -6.252, 12.878], [1.507, -6.336, 12.895], [7.81, -11.702, 12.891], [3.084, -3.545, 12.89], [9.317, -8.885, 12.881], [6.234, -8.929, 12.885], [1.578, -0.873, 12.917], [7.733, -6.252, 12.911], [6.183, -3.614, 12.882], [4.821, -20.301, 14.973], [5.66, -12.884, 15.068], [6.922, -21.466, 15.039], [6.006, -16.934, 15.044], [7.563, -14.838, 15.081], [9.288, -12.728, 15.047], [7.632, -18.792, 15.048], [9.292, -16.74, 15.095], [11.006, -14.814, 15.078], [9.25, -20.785, 15.12], [10.955, -18.763, 15.061], [3.303, -11.494, 15.065], [11.607, -21.365, 15.02], [4.491, -15.03, 14.949], [3.548, -18.201, 15.058], [3.512, -9.469, 16.932], [3.704, -13.196, 16.808], [5.401, -11.231, 16.898], [3.81, -16.588, 16.898], [5.726, -14.851, 16.937], [7.42, -12.975, 16.835], [5.524, -18.547, 16.829], [7.504, -16.71, 16.923], [9.278, -14.807, 16.881], [7.406, -20.244, 17.005], [9.275, -18.521, 16.901], [11.054, -16.709, 16.918], [9.266, -22.062, 17.053], [11.116, -20.241, 17.022], [11.119, -23.722, 16.846], [5.545, -20.241, 18.668], [5.545, -13.075, 18.668], [7.407, -22.032, 18.668], [5.545, -16.658, 18.668], [7.407, -14.867, 18.668], [9.269, -13.075, 18.668], [7.407, -18.45, 18.668], [9.269, -16.658, 18.668], [11.13, -14.867, 18.668], [9.269, -20.241, 18.668], [11.13, -18.45, 18.668], [3.684, -11.284, 18.668], [11.13, -22.032, 18.668], [3.684, -14.867, 18.668], [3.684, -18.45, 18.668], [3.684, -9.492, 20.449], [3.684, -13.075, 20.449], [5.545, -11.284, 20.449], [3.684, -16.658, 20.449], [5.545, -14.867, 20.449], [7.407, -13.075, 20.449], [5.545, -18.45, 20.449], [7.407, -16.658, 20.449], [9.269, -14.867, 20.449], [7.407, -20.241, 20.449], [9.269, -18.45, 20.449], [11.13, -16.658, 20.449], [9.269, -22.032, 20.449], [11.13, -20.241, 20.449], [11.13, -23.824, 20.449]]}, "structure_relaxed_by_DFT": {"cell_angstrom": [[0.0, -10.748, 0.0], [9.308, -5.374, 0.0], [0.0, 0.0, 25.949]], "elements": ["Ta", "Ta", "Ta", "Ta", "Ta", "Ta", "Ta", "Ta", "Ta", "Ta", "Ta", "Ta", "C", "C", "C", "C", "C", "C", "C", "C", "C", "C", "C", "C", "Ta", "Ta", "Ta", "Ta", "Ta", "Ta", "Ta", "Ta", "Ta", "Ta", "Ta", "Ta", "Ta", "Ta", "Ta", "Ta", "Ta", "Ta", "Ta", "Ta", "Ta", "Ta", "Ta", "Ta", "C", "C", "C", "C", "C", "C", "C", "C", "C", "C", "C", "C", "Ta", "Ta", "Ta", "Ta", "Ta", "Ta", "Ta", "Ta", "Ta", "Ta", "Ta", "Ta", "Cu", "Cu", "Cu", "Cu", "Cu", "Cu", "Cu", "Cu", "Cu", "Cu", "Cu", "Cu", "Cu", "Cu", "Cu", "Cu", "Cu", "Cu", "Cu", "Cu", "Cu", "Cu", "Cu", "Cu", "Cu", "Cu", "Cu", "Cu", "Cu", "Cu", "Cu", "Cu", "Cu", "Cu", "Cu", "Cu", "Cu", "Cu", "Cu", "Cu", "Cu", "Cu", "Cu", "Cu", "Cu", "Cu", "Cu", "Cu", "Cu", "Cu", "Cu", "Cu", "Cu", "Cu", "Cu", "Cu", "Cu", "Cu", "Cu", "Cu"], "positions_angstrom": [[6.207, -12.541, 5.5], [4.656, -9.854, 5.5], [1.553, -9.854, 5.5], [6.207, -7.166, 5.5], [3.104, -7.166, 5.5], [0.001, -7.166, 5.5], [4.656, -4.479, 5.5], [1.553, -4.479, 5.5], [7.758, -9.854, 5.5], [3.104, -1.792, 5.5], [0.001, -1.792, 5.5], [7.758, -4.479, 5.5], [7.758, -13.436, 6.71], [6.206, -10.749, 6.71], [3.104, -10.749, 6.71], [7.758, -8.062, 6.71], [4.655, -8.062, 6.71], [1.552, -8.062, 6.71], [6.206, -5.375, 6.71], [3.104, -5.375, 6.71], [0.001, -5.375, 6.71], [4.655, -2.688, 6.71], [1.552, -2.688, 6.71], [0.001, -0.0, 6.71], [4.654, -11.644, 7.956], [3.103, -8.957, 7.956], [0.0, -8.957, 7.956], [4.654, -6.27, 7.956], [1.551, -6.27, 7.956], [7.757, -11.644, 7.956], [3.103, -3.583, 7.956], [0.0, -3.583, 7.956], [6.206, -8.957, 7.956], [1.551, -0.896, 7.956], [7.757, -6.27, 7.956], [6.206, -3.583, 7.956], [6.212, -12.534, 10.422], [4.672, -9.843, 10.421], [1.554, -9.852, 10.422], [6.198, -7.156, 10.42], [3.094, -7.161, 10.423], [-0.0, -7.175, 10.431], [4.634, -4.468, 10.421], [1.541, -4.477, 10.434], [7.768, -9.851, 10.432], [3.109, -1.78, 10.422], [0.0, -1.779, 10.417], [7.751, -4.477, 10.42], [7.759, -13.459, 11.666], [6.243, -10.731, 11.664], [3.126, -10.749, 11.648], [7.755, -8.04, 11.632], [4.655, -8.048, 11.663], [1.545, -8.086, 11.669], [6.178, -5.376, 11.647], [3.062, -5.355, 11.668], [9.309, -10.734, 11.68], [4.652, -2.669, 11.662], [1.555, -2.664, 11.634], [9.306, -5.385, 11.646], [4.725, -11.61, 12.898], [3.116, -8.982, 12.882], [9.302, -14.398, 12.93], [4.579, -6.244, 12.891], [1.503, -6.325, 12.911], [7.804, -11.696, 12.904], [3.086, -3.536, 12.912], [9.312, -8.88, 12.884], [6.225, -8.92, 12.908], [1.573, -0.879, 12.906], [7.731, -6.258, 12.901], [6.186, -3.604, 12.877], [4.749, -20.344, 14.933], [5.692, -12.884, 15.046], [6.884, -21.413, 15.002], [6.041, -16.978, 15.027], [7.552, -14.863, 15.056], [9.275, -12.787, 15.037], [7.724, -18.806, 15.009], [9.289, -16.727, 15.075], [11.013, -14.842, 15.054], [9.277, -20.907, 15.042], [10.872, -18.776, 15.022], [3.26, -11.534, 15.044], [11.682, -21.332, 14.991], [4.571, -15.054, 14.905], [3.523, -18.215, 15.034], [3.507, -9.503, 16.902], [3.708, -13.242, 16.748], [5.404, -11.239, 16.86], [3.816, -16.603, 16.86], [5.728, -14.881, 16.908], [7.422, -12.997, 16.805], [5.518, -18.594, 16.773], [7.501, -16.726, 16.896], [9.277, -14.828, 16.85], [7.434, -20.265, 16.968], [9.274, -18.523, 16.892], [11.055, -16.728, 16.893], [9.266, -22.087, 17.018], [11.091, -20.266, 16.978], [11.12, -23.742, 16.812], [5.545, -20.263, 18.619], [5.545, -13.097, 18.619], [7.407, -22.054, 18.619], [5.545, -16.68, 18.619], [7.407, -14.889, 18.619], [9.269, -13.097, 18.619], [7.407, -18.471, 18.619], [9.269, -16.68, 18.619], [11.13, -14.889, 18.619], [9.269, -20.263, 18.619], [11.13, -18.471, 18.619], [3.684, -11.306, 18.619], [11.13, -22.054, 18.619], [3.684, -14.889, 18.619], [3.684, -18.471, 18.619], [3.684, -9.514, 20.399], [3.684, -13.097, 20.399], [5.545, -11.306, 20.399], [3.684, -16.68, 20.399], [5.545, -14.889, 20.399], [7.407, -13.097, 20.399], [5.545, -18.471, 20.399], [7.407, -16.68, 20.399], [9.269, -14.889, 20.399], [7.407, -20.263, 20.399], [9.269, -18.471, 20.399], [11.13, -16.68, 20.399], [9.269, -22.054, 20.399], [11.13, -20.263, 20.399], [11.13, -23.846, 20.399]]}, "work_of_adhesion_is_capped": "The calculated work to part is larger than the metal's own work of cohesion, so the work of adhesion is the latter. The work to part is the interface's, and a margin of under about 0.1 J/m² doesn't settle which would break first.", "notes_on_the_results": {"warnings": ["The first layer's atoms have moved sideways against one another by 0.6 Å in rms, so that layer has turned or rearranged under the rest of the film, and the results are for that structure. In PET-MAD this placing takes 3.81 J/m² to part, against a median of 3.81 for all 16."]}, "run_times": ["search of a film's placings with PET-MAD (132 atoms): 85 s on 16 vCPUs (AMD EPYC).", "r²SCAN+rVV10 relaxation of a slab, 5 runs (60 to 132 atoms): 87 to 948 s each on 16 vCPUs (AMD EPYC, Intel Xeon)."]}